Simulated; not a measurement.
{"formula": "Zr3GeTe3", "space_group": "I4_132", "property": "Bader charges", "method": {"name": "r²SCAN+rVV10, with Bader's analysis of the density", "program": "our DFT code", "known_error": "In our tests on over 100 crystals, our DFT code's and VASP's mean charges of an element differed by 0.01 e in the median, and by about 0.3 e at most, in perchlorates, where our DFT code's match a calculation with all the electrons."}, "notes": ["A Bader charge is not an oxidation state: in a salt it's usually smaller, and in an alloy it also counts how the atoms share the space.", "Our own script averages the atoms' charges, and gives any maximum of the density on a bond between two like atoms of a non-metal or metalloid to those atoms.", "Electrons between the atoms, as in an electride, count as an atom's unless the density has a maximum there.", "The values leave out spin–orbit coupling."], "values": {"mean_charges_e": {"Zr": 1.62, "Ge": -1.84, "Te": -1.0}, "mean_basin_volumes_Å3": {"Zr": 15.3, "Ge": 26.9, "Te": 35.6}}, "structure": {"cell": {"a": 11.284}, "sites": [["Zr", "24g", 0.125, 0.1133, 0.3633], ["Ge", "8a", 0.125, 0.125, 0.125], ["Te", "24h", 0.125, 0.3826, 0.8674]], "relaxed_in": "r²SCAN+rVV10", "starting_structure": "a calculated one from the Alexandria database"}, "ground_state": {"method": "r²SCAN+rVV10", "program": "our DFT code", "energy_above_hull_meV_per_atom": 0, "magnetic_order": "none"}, "run_times": {"this_property": ["Our DFT code, r²SCAN+rVV10 single point with Bader charges (28 atoms, 5×5×5 k-mesh): 37 s on 16 vCPUs (Intel Xeon)."]}}